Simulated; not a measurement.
{"formula": "RbNp(AsO4)2", "space_group": "R-3", "property": "refractive index and optical absorption", "method": {"name": "r²SCAN by independent particles, moved to HSE06's gap, without excitons, local fields, phonons or spin–orbit coupling", "program": "dft", "known_error": "In our test on PbTe, whose gap spin–orbit coupling nearly closes, this method falsely made it a solar cell of 28% efficiency."}, "notes": ["Spin–orbit coupling, which is left out, splits a partly filled f shell, and may change the gap and this spectrum markedly.", "The onsets share the error of HSE06's gap. We have no test on such magnets, and in our tests on four magnetic dioxides of actinides HSE06 missed the measured gap by 0.3 eV on average.", "Coordinates of k are in the reciprocal axes of the conventional cell.", "The remaining notes are on the crystal's structure and ground state.", "A partly filled 5f shell has several states in r²SCAN, and a calculation can end in one that is up to 0.1 eV per atom above the lowest, with another gap and another ranking of the magnetic orders.", "The ground state's moments on neptunium are the spins alone, without the orbital moments that spin–orbit coupling brings. The real moments on neptunium, and their order, may be quite different, or they may vanish.", "r²SCAN puts the filled 5f levels of neptunium too high and the empty ones too low, so the real gap may be much wider than r²SCAN's, as it was by 1.5 to 2 eV in our tests of three dioxides.", "With spin–orbit coupling a gap in r²SCAN is usually too narrow, so it needn't be nearer the real one than the gap without.", "r²SCAN can choose the wrong magnetic order, or give one to a crystal that really has none."], "caution": "Some of these results are doubtful; see the notes after them.", "structure": {"cell": {"a": 5.184, "c": 27.044}, "sites": [["Rb", "3a", 0, 0, 0], ["Np", "3b", 0, 0, 0.5], ["As", "6c", 0, 0, 0.2393], ["O", "6c", 0, 0, 0.2995], ["O", "18f", 0.0174, 0.3773, 0.8807]], "relaxed_in": "r²SCAN", "starting_structure": "a calculated one from the Alexandria database"}, "values": {"refractive_index_at_long_wavelengths": 1.75, "electronic_permittivity": 3.07, "refractive_index_at_589_nm": 1.79, "refractive_index_at_589_nm_by_polarisation": {"across c": 1.77, "along c": 1.82}, "birefringence_at_long_wavelengths": 0.047, "birefringence_at_589_nm": 0.049, "abbe_number": 28, "onset_of_direct_absorption_at_1_per_μm_eV": 3.3, "onset_above_band_gap_eV": 0.03, "onset_of_direct_absorption_at_10_per_μm_eV": 4.49, "direct_absorption_at_589_nm_per_μm": 0, "efficiency_of_an_ideal_solar_cell_0.5_μm_thick_by_direct_absorption_percent": 1.2}, "ground_state": {"method": "r²SCAN", "program": "dft", "energy_above_hull_meV_per_atom": 11, "magnetic_order": "ferromagnetic", "kind_of_order_is_decided_in_this_method": false}, "notes_on_the_results": {"notes": ["Spin–orbit coupling takes much of r²SCAN's gap, so this spectrum, which lacks it, may be far from the real one.", "Every transition is moved up by 2.04 eV, which makes the least direct gap 3.27 eV, as in HSE06. That is also its band gap.", "The transition across r²SCAN's least direct gap, at the zone-boundary point k = (0, 0.5, 1), is forbidden or nearly so: its Kane energy 2|p|²/m is under 0.01 eV. No transition at that point up to 3.0 eV higher has a mean Kane energy of 1 eV.", "Some polarisation reaches 1 per μm at 3.28 eV, but from 3.89 to 4.38 eV none does, and only at 4.39 eV do they all. By axis, it is first reached at 3.28 eV across c and 4.39 eV along c. In between, the strongest absorption falls back to 0.00 per μm, at 4.29 eV.", "Up to 10 eV, the mean ε₂, smoothed by 0.1 eV, has peaks of 0.25 at 3.7 eV, 1.2 at 4.7 eV, 2.7 at 5.9 eV and 2.4 at 7.1 eV.", "The shift exceeds the gap that it corrects, so the strength of the absorption near the edge is uncertain. Where that absorption is strong, the index is uncertain too, even at long wavelengths. In a magnet one shift for all transitions is crude, and those within an ion's own shell, which colour many such crystals, are missing. With Np, spin–orbit coupling could lower the edge by anything from almost nothing to about 1.2 eV, and no value from this spectrum is corrected for that. If p, d or f levels of Np form a band edge, spin–orbit coupling mixes them, which can brighten a weak or forbidden transition, though not one that parity forbids, and can shrink the spread between polarisations. r²SCAN misplaces the f levels of Np, so the transitions from or to them are unreliable.", "A weaker band lies below the main absorption, and the onset at 1 per μm may be either's.", "The remaining notes are on the crystal's structure and ground state.", "The magnetic order is undecided, since the lowest states are too close to rank with confidence."]}, "run_times": {"this_property": ["HSE06 single point with band energies, 2 runs (12 atoms, 32 k-points, bands at 2 k-points, spin-polarised): 61 s to 1.8 min each on 16 vCPUs (Intel Xeon).", "PBEsol+U single point, 2 runs (12 atoms, 16 k-points, spin-polarised): 8 to 13 s each on 4 vCPUs (Intel Xeon).", "PBEsol+U search for the lowest filling of the orbitals (12 atoms, 16 k-points, spin-polarised, light settings): 63 s on 4 vCPUs (Intel Xeon).", "r²SCAN single point with independent-particle optics, 2 runs (12 atoms, 256 k-points, spin-polarised): 28 s (1 k-point for the optics, 29 empty bands) and 5.5 min (55 empty bands, k·p interpolation between the k-points) on 16 vCPUs (Intel Xeon).", "Together these used 2.4 vCPU-hours."]}}